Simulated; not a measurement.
{"formula": "MoCr3B4", "space_group": "Imm2", "property": "magnetic moments under pressure", "method": {"name": "r²SCAN, from cells of slightly less and more volume with the shape and atoms relaxed, at 0 K", "program": "dft", "known_error": "In our tests of r²SCAN on three strongly magnetic metals, the net moment's fall with pressure was within 12% of the measured one in two of them, but three times too small in YFe₂, and in 29 crystals whose d ln m/d ln V was 1 or more, another meta-GGA found no magnetic order in half, and typically differed by a factor of two in the rest."}, "notes": ["The remaining notes are on the crystal's structure and ground state.", "r²SCAN puts the magnetic metals Cr, Fe and Co too low in energy beside many of their compounds, so one that has been made can seem unstable, most of all where that element is among its competing phases.", "r²SCAN can give a metal moments that are too large, or that the real one lacks, and can choose the wrong order."], "structure": {"cell": {"a": 2.973, "b": 2.986, "c": 16.004}, "sites": [["Mo", "2a", 0, 0, 0], ["Cr", "2a", 0, 0, 0.3934], ["Cr", "2b", 0, 0.5, 0.2533], ["Cr", "2b", 0, 0.5, 0.6485], ["B", "2a", 0, 0, 0.5488], ["B", "2a", 0, 0, 0.8529], ["B", "2b", 0, 0.5, 0.1126], ["B", "2b", 0, 0.5, 0.7903]], "relaxed_in": "r²SCAN", "starting_structure": "a calculated one from the Open Quantum Materials Database"}, "values": {"log_moment_slope_with_log_volume": 5.76, "hydrostatic_bulk_modulus_GPa": 268}, "ground_state": {"method": "r²SCAN", "program": "dft", "energy_above_hull_meV_per_atom": 22, "magnetic_order": "antiferromagnetic"}, "notes_on_the_results": {"notes": ["With 2% less and more volume (steps of 0.02 in ln V), and the shape and atoms relaxed, in the same magnetic order, the pressure changes by +5.62 and −5.11 GPa, which is a bulk modulus of 268 GPa. Each 1% of volume changes a by 0.36%, b by 0.35% and c by 0.28%.", "The integral of the spin density's size, which is 0.38 μB per atom, changes by −11.67% when squeezed and by +11.37% when stretched, so d ln m/d ln V is 5.76."]}, "run_times": {"this_property": ["r²SCAN relaxation in a fixed cell, 7 runs (16 atoms, 672 k-points, spin-polarised): from 87 s (3 steps) to 2.9 min (4 steps) on 16 vCPUs, summing to 14 min."]}}